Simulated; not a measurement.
{"formula": "Am3CmZr4O14", "space_group": "R-3m", "property": "band gap", "method": {"name": "HSE06, without phonons or spin–orbit coupling", "program": "our DFT code", "known_error": "We have no test on such magnets, and in our tests on four magnetic dioxides of actinides HSE06 missed the measured gap by 0.3 eV on average."}, "notes": ["With americium this gap may depend on the code: in our one test, of its diiodide, VASP's was 0.4 eV narrower than our DFT code's.", "Spin–orbit coupling, which is left out, splits a partly filled f shell, and may change this gap markedly.", "The remaining notes are on the crystal's structure and ground state.", "Nearly all the compounds of Am and Cm from which the hull is built are copies of like elements' compounds, so a missing competing phase is likelier than usual.", "A partly filled 5f shell has several states in r²SCAN, and a calculation can end in one that is up to 0.1 eV per atom above the lowest, with another gap and another ranking of the magnetic orders. In our tests against measurement, r²SCAN bound trivalent americium too weakly, by about 0.8 eV for each Am atom, and tetravalent by 0.4. So it can make americium divalent where it really isn't.", "The ground state's moments on americium are the spins alone, without the orbital moments that spin–orbit coupling brings. In trivalent americium, the usual kind, the orbital moment cancels the spin, so americium may really have no moment.", "r²SCAN puts the filled 5f levels of americium too high and the empty ones too low, so the real gap may be much wider than r²SCAN's, as it was by 1.5 to 2 eV in our tests of three dioxides.", "r²SCAN can choose the wrong magnetic order, or give one to a crystal that really has none."], "values": {"band_gap_eV": 3.12, "gap_type": "direct", "valence_top_at": "Γ", "conduction_bottom_at": "Γ", "least_direct_gap_eV": 3.12, "band_gap_with_spin_orbit_eV": null}, "structure": {"cell": {"a": 7.537, "c": 18.492}, "sites": [["Am", "9d", 0.5, 0, 0.5], ["Cm", "3a", 0, 0, 0], ["Zr", "3b", 0, 0, 0.5], ["Zr", "9e", 0.5, 0, 0], ["O", "6c", 0, 0, 0.1255], ["O", "18h", 0.1404, 0.8596, 0.4452], ["O", "18h", 0.1405, 0.8595, 0.6947]], "relaxed_in": "r²SCAN", "starting_structure": "a guess, made by putting other elements into another crystal's structure, with its cell estimated from like compounds, by learned potentials and a fit to DFT's volumes"}, "ground_state": {"method": "r²SCAN", "program": "our DFT code", "energy_above_hull_meV_per_atom": 0, "band_gap_eV": 0.66, "band_gap_with_spin_orbit_eV": 0.51, "magnetic_order": "ferrimagnetic"}, "notes_on_the_results": {"notes": ["Both edges belong to the majority spin.", "HSE06 with spin–orbit coupling isn't set up here for magnets. The change that the coupling makes in r²SCAN would leave a gap of 2.97 eV, but what it does to this partly filled shell there needn't hold in HSE06."]}, "run_times": {"this_property": ["Our DFT code, HSE06 single point with band energies, 2 runs (22 atoms, 3×3×3 k-mesh, bands at 3 k-points, spin-polarised): 2.9 to 3.5 min each on 16 vCPUs (Intel Xeon).", "Our DFT code, PBEsol+U single point, 2 runs (22 atoms, 2×2×2 k-mesh, spin-polarised): 17 to 20 s each on 4 vCPUs (Intel Xeon).", "Our DFT code, PBEsol+U search for the lowest filling of the orbitals (22 atoms, 2×2×2 k-mesh, spin-polarised, light settings): 32 s on 4 vCPUs (Intel Xeon).", "Together these used 1.8 vCPU-hours."]}}